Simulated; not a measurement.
{"formula": "Pt2NiAl", "space_group": "I4/mmm", "property": "plasma frequency and Fermi velocity", "method": {"name": "r²SCAN", "program": "The DFT code and BoltzTraP2 26.3.1", "known_error": "In our tests on 28 metals, its plasma frequencies missed the measured ones by 13% in the median and were mostly too high, most of all in the magnets Fe and FeSn, at 1.7 and 2.6 times the measured."}, "notes": ["BoltzTraP2 interpolated the bands from 1036 irreducible k-points. The sums over the Fermi surface are at 300 K, without spin–orbit coupling. The plasma frequency is Drude's, unscreened. All electrons are taken to have one mean free path λ, which isn't calculated. Correlations that make electrons heavier are left out.", "These are the figures of the magnetic order that is given, and can change much with that order.", "The remaining notes are on the crystal's structure and ground state.", "r²SCAN can give a metal moments that are too large, or that the real one lacks, and can choose the wrong order."], "caution": "The crystal's structure or ground state is in some doubt; see the notes after the results.", "structure": {"cell": {"a": 3.937, "c": 7.042}, "sites": [["Pt", "4d", 0, 0.5, 0.25], ["Ni", "2a", 0, 0, 0], ["Al", "2b", 0, 0, 0.5]], "relaxed_in": "r²SCAN", "starting_structure": "a calculated one from the Alexandria database"}, "values": {"plasma_frequency_eV": 5.5, "rms_fermi_velocity_1e5_m_per_s": 5.23, "resistivity_times_mean_free_path_1e-16_ohm_m2": 10.6, "lowest_plasma_frequency_eV": 4.98, "highest_plasma_frequency_eV": 6.42, "resistivity_times_mean_free_path_along_best_axis_1e-16_ohm_m2": 9.12, "resistivity_times_mean_free_path_along_worst_axis_1e-16_ohm_m2": 11.6, "spin_polarisation_of_current_percent": 50}, "ground_state": {"method": "r²SCAN", "program": "dft", "energy_above_hull_meV_per_atom": 24, "magnetic_order": "ferromagnetic", "kind_of_order_is_decided_in_this_method": false}, "notes_on_the_results": {"notes": ["The plasma frequency is 4.98 eV in the ab plane and 6.42 along c, with a root mean square of 5.50.", "The resistivity times λ is 11.6 × 10⁻¹⁶ Ω m² in the ab plane and 9.12 along c, with a harmonic mean of 10.6.", "The mean plasma frequency is 4.77 eV for the majority spin and 2.75 eV for the minority spin, which add in squares. In these sums the two spins have 0.13 and 0.45 states per eV and atom, with root-mean-square velocities of 9.62 and 2.96 × 10⁵ m/s. With one relaxation time, the current's spin polarisation is 50%, in favour of the majority spin.", "The remaining notes are on the crystal's structure and ground state.", "The crystal lies 24 meV per atom above another structure of this formula, one from Alexandria in space group P4/mmm.", "The magnetic order is undecided, since an order that lay near or below parallel spins in rougher runs has no final run on this structure.", "A distortion to a lower symmetry strains the crystal by up to 0.4% and shifts atoms by up to 0.02 Å, which is averaged out in the structure that is given."]}, "run_times": {"this_property": ["r²SCAN single point with band energies, 3 runs (4 atoms, 3,888 k-points, spin-polarised): from 21 s (bands at 320 k-points) to 34 s (bands at 1,036 k-points) on 16 vCPUs, summing to 80 s.", "BoltzTraP2, band interpolation and Boltzmann transport, 2 runs (4 atoms, 9 bands): 15 s (398 irreducible k-points) and 18 s (1,036 irreducible k-points) on 4 vCPUs (AMD EPYC).", "Together these used 24 vCPU-minutes."]}}